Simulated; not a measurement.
{"formula": "Ru4Si3", "space_group": "Pnma", "property": "vacancy", "of": {"defect": "Si vacancy", "site": ["Si", "4c", 0.1506, 0.25, 0.9664], "charge": 0}, "method": {"name": "r²SCAN supercell, relaxed in a fixed cell", "program": "dft", "known_error": "In 25 pure metals the vacancy's energy was 0.3 eV from the measured one on average and up to 1.1 eV off; no alloy or metallic compound was checked, and of magnetic compounds only two oxides, whose O vacancies were 0.3 and 0.9 eV too high."}, "notes": ["It is in a supercell of 112 atoms that repeats every 9.5 Å.", "In the compound the chemical potential of Si is at most its element's, and wherever it is lower, the vacancy costs less by as much.", "An element's sites are numbered in the order in which the structure lists them."], "structure": {"cell": {"a": 5.177, "b": 4.008, "c": 17.13}, "sites": [["Ru", "4c", 0.0094, 0.25, 0.1067], ["Ru", "4c", 0.1733, 0.25, 0.5294], ["Ru", "4c", 0.3414, 0.25, 0.8361], ["Ru", "4c", 0.346, 0.25, 0.2358], ["Si", "4c", 0.0043, 0.25, 0.3965], ["Si", "4c", 0.1506, 0.25, 0.9664], ["Si", "4c", 0.377, 0.25, 0.69]], "relaxed_in": "r²SCAN", "starting_structure": "a calculated one from the Materials Project"}, "values": {"formation_energy_with_its_atom_put_in_its_element_eV": 2.13, "the_same_with_no_atom_moved_eV": 2.69, "element_as": "Si (space group Fd-3m)", "change_of_net_moment_muB": 0.0}, "ground_state": {"method": "r²SCAN", "program": "dft", "energy_above_hull_meV_per_atom": 11, "magnetic_order": "none"}, "notes_on_the_results": {"notes": ["Of the sites that DFT relaxed, the cheapest is Si2.", "Relaxing moves the nearest atoms: 8 Ru by 0.05 Å outwards on average; 2 Si by 0.10 Å inwards on average.", "A learned potential (PET-OMat) gave DFT its first guesses, and found no other low minimum by pushing the atoms around this vacancy. Also relaxed: Si1, 0.66 eV higher (its largest move is Si's 0.18 Å). That comparison is only on the relaxation's coarser k-points. A further site was relaxed only with that potential, which puts Si3 higher, though it can misrank them."]}, "run_times": {"this_property": ["Choice of a supercell: 4 s on 16 vCPUs (AMD EPYC).", "The learned potential PET-OMat, relaxations of a supercell with a vacancy (111 atoms, 3 defect positions): 48 s on 16 vCPUs (AMD EPYC).", "r²SCAN relaxation in a fixed cell, 3 runs (16 k-points): from 2.1 min (112 atoms, 5 steps) to 2.5 min (111 atoms, 6 steps) on 16 vCPUs (AMD EPYC), summing to 6.9 min.", "r²SCAN single point, 8 runs: from 35 s (28 atoms, 432 k-points) to 5.9 min (111 atoms, 16 k-points, spin-polarised) on 16 vCPUs (AMD EPYC), summing to 26 min.", "r²SCAN single point (28 atoms, 64 k-points): 24 s on 4 vCPUs (AMD EPYC).", "Together these used 9.1 vCPU-hours.", "Its runs, timed or not, include those on the perfect crystal, but not any shared ones behind its element's energy."]}}